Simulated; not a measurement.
{"formula": "Sc2AuGa2", "space_group": "P4/mbm", "property": "surface energy and work function", "of": {"face": "(1 0 0)", "termination": "half a plane of Au, with Ga at 0.88 Å beneath it as cut"}, "method": {"name": "r²SCAN on a slab", "program": "dft", "known_error": "In our r²SCAN tests, work functions were 0.2 eV too low on average and up to 0.7 (37 faces of 16 crystals), and five elements' mean surface energies within 21% of measurement; compounds' are untested."}, "notes": ["The surface stress is rough: in our test on one face of a metal, it went from 0.8 to 1.9 N/m with the mesh and the thickness.", "The cut leaves half of one plane on each side, and a face that ends in a whole plane can have very different values.", "The slab is bare and stoichiometric. A learned potential (PET-OMat) chose its cut and starting positions, from which r²SCAN relaxed it. A reconstruction may have been missed, and no other thickness was tried.", "The values leave out spin–orbit coupling."], "structure": {"cell": {"a": 6.65, "c": 4.182}, "sites": [["Sc", "4g", 0.169, 0.669, 0], ["Au", "2b", 0, 0, 0.5], ["Ga", "4h", 0.3672, 0.8672, 0.5]], "relaxed_in": "r²SCAN", "starting_structure": "a calculated one from the Open Quantum Materials Database", "slab": {"atoms": 40, "thickness_A": 13.3, "surface_cell": {"a": 4.18, "b": 13.3, "gamma": 90.0}}}, "values": {"surface_energy_J_per_m2": 1.6, "work_function_eV": 4.21, "tensile_surface_stress_averaged_over_directions_N_per_m": 1.5, "outer_atoms_move_out_from_slab_middle_A": {"Au": -0.34}}, "ground_state": {"method": "r²SCAN", "program": "dft", "energy_above_hull_meV_per_atom": 2, "magnetic_order": "none"}, "notes_on_the_results": {"notes": ["The cut breaks 14.4 Sc–Au (3.24 Å), 14.4 Sc–Ga (2.91 Å), 10.8 Sc–Sc (3.18 to 3.50 Å), 7.2 Au–Ga (2.60 Å) and 3.6 Ga–Ga (2.50 Å) bonds per nm², for the two new faces together.", "Another cut of this face gives 1.56 J/m²."]}, "run_times": {"this_property": ["The learned potential PET-OMat, first guess at the structure, which DFT may not use (10 atoms): 8 s on 4 vCPUs (AMD EPYC).", "The learned potential PET-OMat, screening and relaxations of candidate slabs, 3 runs (at most 112 atoms): from 41 s (1 face) to 4.2 min (12 faces) on 16 vCPUs (AMD EPYC), summing to 6.3 min.", "r²SCAN relaxation in a fixed cell, 6 runs (cell with vacuum): from 49 s (40 atoms, 27 k-points, 5 steps) to 4.4 min (60 atoms, 25 k-points, 7 steps) on 16 vCPUs (Intel Xeon), summing to 13 min.", "r²SCAN single point, 12 runs: from 27 s (10 atoms, 1,170 k-points) to 4.8 min (60 atoms, 49 k-points, cell with vacuum) on 16 vCPUs (Intel Xeon), summing to 16 min.", "Together these used 9.3 vCPU-hours.", "These runs were for 6 cuts of its faces together."]}}